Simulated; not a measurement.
{"material": "amorphous SiO₂/largely crystalline HfO₂ with an oxide layer of 50% Gd and 50% Zr", "family": "dipole layers between amorphous silica and largely crystalline hafnia", "design": {"dopant": "Gd", "codopant": "Zr", "share": 50}, "added_cations_1e14_per_cm2": {"Gd": 3.63, "Zr": 3.63}, "method": "Learned potentials made this structure. NEP89 quenched the two films, and PET-MAD relaxed them, and then, with every mass set to 25 u, melted the middle of the stack at 5000 K, held it at 3200 K for 4.5 ps, cooled it to 1400 K in 9 ps and then to 100 K, and relaxed it. r²SCAN in VASP at 420 eV (PAW, Γ point, dipole correction) then relaxed it for up to 12 steps, towards 0.12 eV/Å. Atoms tagged 0 stayed where the potentials put them, and those tagged 2 moved as one body. A threshold shift is the vacuum step of a blank, which is the same stack with a layer of HfO₂, less this stack's. The learned potential is poor for open 4f shells, so it melted Y in place of Gd, and only the DFT relaxation tells the two apart. There Gd is trivalent, with its 4f electrons held in the core, so their levels are left out of the gap. Our DFT code has no PAW file of Eu, Gd or Yb with 4f in the core, so VASP calculated these cells. The undoped ones are our DFT code's.", "check_against_measurements": "This method missed its check: for six elements, differences between mean shifts were 0.32 V off, where 0.25 was allowed and predicting no change gives 0.44. That supports a large change's direction, and not its size. The other quantities are unchecked. Measured with Gd alone, in other stacks: about −0.35 V from a cap of unknown dose, though +0.11 V without the gate's silicon overlayer (Caraveo-Frescas et al., Applied Physics Letters, 2012). No measured shift was compared for Zr.", "limits": "There is no silicon channel, gate metal or fixed charge, and the layer was put at the interface by hand. The potentials have no explicit long-range electrostatics. PET-MAD's energies favour large dipoles more than r²SCAN's do, so it probably exaggerates differences between layers. The slab's free faces can set its gap. The melt's height is fixed by an assumed volume for each oxide, which the added thickness mostly repeats.", "note": "This is one small glass. Its step scatters from glass to glass by 0.6 to 1.2 V, depending on the layer, so only the mean of many is a prediction. A state's shares are of its weight inside VASP's PAW spheres, and another division would give other shares.", "zero_of_the_shifts": "The blank only adds HfO₂ to HfO₂, which should shift nothing, yet its vacuum step lies 0.26 ± 0.05 V from that of the stack with no layer, for an unknown cause. So the zero of these shifts is unsure by about that much, and those from the blank were mostly more negative than the measured ones. This layer's mean shift is negative from the blank and positive from the stack with no layer, so the calculation doesn't show which way it moves a threshold.", "threshold_shift_of_all_cells_V": {"mean": -0.202, "standard_error": 0.063, "cells": 128, "mean_from_the_stack_with_no_layer": 0.063}, "r2SCAN": {"vacuum_step_hafnia_less_silica_eV": -2.602, "slab_gap_eV": 3.413, "highest_filled_state_shares": {"O": 0.98, "Si": 0.01, "Hf": 0.0, "Gd": 0.01, "Zr": 0.0}, "lowest_empty_state_shares": {"O": 0.14, "Si": 0.0, "Hf": 0.84, "Gd": 0.0, "Zr": 0.02}, "threshold_shift_V": 1.251, "largest_force_left_eV_per_angstrom": 0.224, "dopants": {"Gd": {"effective_coordination_number": 5.1, "oxygen_bond_angstrom": 2.267, "share_of_its_oxygens_on_Si": 0.29, "share_of_its_oxygens_on_Hf": 0.65}, "Zr": {"effective_coordination_number": 5.09, "oxygen_bond_angstrom": 2.078, "share_of_its_oxygens_on_Si": 0.3, "share_of_its_oxygens_on_Hf": 0.65}}, "Si_O_Si_bridges": 42, "oxygens_on_one_Si": 12, "O_O_bonds": 0}, "structure_from_the_learned_potentials": {"cell_angstrom": [10.5, 10.5, 29.0], "elements": "O O O O Si O O Si O Si O Si O O O O O Si Si O O Si Si Si O Si O O O Si O O O Si Si O O O Si O Si O O Si O Si O O Si O O O O O Si O O O O O O Si O Si Si O O O Si O O Si O O Hf O O O O O Hf O Hf Hf O O O Hf Hf O Hf Hf O O Hf Hf O O O O O O O O O Hf O O Hf Hf O O O O O O O Hf O O O Hf Hf Hf O Hf Hf O O O Hf O O O Hf O O O Hf O Hf O Hf O O O O Gd O Zr O O O O Zr O O Gd Gd O Gd O O Zr O Zr", "tags": "1110101011001110101010100111111101010000011100000000000110011100111100011122121222121121222221111111221212212122121121211121112222122112211121221111111111111111111111", "positions_angstrom": [[2.863, 5.732, 11.452], [7.663, 8.218, 9.63], [9.428, 2.52, 12.05], [5.884, 2.443, 5.46], [10.414, 1.739, 13.036], [0.564, 1.267, 5.375], [6.794, 2.778, 12.202], [8.22, 1.629, 8.26], [9.01, 6.056, 9.164], [3.999, 5.428, 10.335], [4.979, 0.571, 7.226], [3.121, 4.092, 7.643], [7.096, 8.746, 12.165], [1.035, 9.59, 9.858], [1.273, 7.479, 12.456], [8.508, 2.124, 5.221], [9.173, 9.943, 10.826], [9.2, 8.319, 5.838], [1.737, 8.452, 8.961], [8.0, 7.351, 5.232], [5.492, 0.46, 9.968], [5.835, 0.018, 8.479], [8.273, 8.586, 11.083], [1.862, 1.843, 8.738], [3.276, 1.653, 5.592], [4.583, 7.907, 8.887], [8.177, 2.15, 9.82], [3.288, 4.951, 8.985], [0.243, 5.326, 11.151], [1.413, 6.459, 11.245], [8.211, 4.585, 11.09], [1.413, 7.074, 9.721], [7.012, 6.582, 7.508], [9.241, 5.77, 10.74], [3.934, 6.487, 6.13], [3.31, 8.841, 9.364], [9.583, 1.3, 7.457], [5.411, 6.386, 5.436], [4.66, 1.943, 6.41], [0.157, 7.94, 5.188], [6.974, 6.236, 5.907], [0.608, 0.533, 12.121], [3.009, 1.721, 9.812], [8.104, 2.968, 11.244], [1.915, 0.639, 7.646], [9.534, 1.0, 5.854], [1.792, 3.168, 7.775], [2.84, 7.321, 5.271], [8.152, 7.243, 8.469], [7.395, 0.229, 8.072], [2.162, 9.77, 5.385], [4.149, 7.168, 7.572], [7.429, 4.682, 5.589], [3.195, 5.057, 6.355], [1.643, 8.293, 5.768], [3.814, 1.911, 12.645], [4.873, 6.797, 10.039], [9.048, 9.944, 5.586], [7.467, 2.858, 7.502], [9.032, 7.198, 11.52], [4.893, 4.271, 10.973], [8.214, 1.794, 15.228], [4.41, 3.12, 7.499], [1.981, 0.748, 6.0], [2.716, 2.179, 13.827], [0.446, 1.523, 9.655], [5.692, 8.91, 8.394], [1.185, 2.69, 13.443], [7.337, 3.072, 5.894], [9.196, 7.953, 7.44], [1.437, 8.235, 7.365], [0.113, 0.205, 10.576], [5.772, 8.806, 17.867], [9.667, 1.142, 19.075], [2.259, 0.568, 23.384], [0.507, 6.966, 23.808], [5.65, 5.746, 13.299], [2.263, 9.815, 21.8], [7.396, 8.567, 20.064], [5.76, 9.822, 21.796], [9.258, 0.569, 23.382], [5.76, 7.295, 21.997], [9.157, 9.827, 19.695], [5.759, 0.572, 23.38], [5.651, 6.222, 17.889], [6.324, 8.596, 15.116], [5.759, 2.045, 21.99], [2.323, 10.309, 16.373], [7.51, 8.409, 22.28], [7.51, 4.526, 23.753], [5.759, 5.821, 23.385], [0.511, 3.154, 22.282], [4.011, 4.526, 23.756], [0.598, 3.423, 20.056], [5.846, 7.802, 13.375], [7.666, 2.044, 18.61], [6.056, 0.822, 18.012], [4.011, 5.918, 19.941], [2.509, 8.672, 18.015], [2.507, 6.04, 17.801], [0.509, 4.524, 23.753], [9.26, 7.29, 21.987], [7.5, 5.968, 19.777], [7.513, 6.969, 23.807], [5.89, 3.363, 18.231], [7.51, 3.158, 22.279], [2.26, 7.287, 21.994], [9.201, 3.62, 18.183], [4.008, 8.407, 22.284], [9.249, 4.912, 19.74], [7.51, 9.776, 23.755], [0.508, 9.774, 23.75], [7.594, 3.419, 20.185], [2.26, 2.037, 21.992], [4.012, 0.667, 19.663], [4.072, 8.707, 20.189], [4.007, 6.967, 23.812], [5.667, 4.858, 19.664], [9.261, 2.04, 21.992], [2.352, 0.806, 14.637], [4.054, 3.398, 20.128], [2.358, 4.918, 19.612], [4.009, 3.158, 22.282], [4.016, 7.361, 17.238], [1.693, 0.688, 18.182], [0.546, 2.387, 18.296], [2.259, 5.818, 23.385], [5.759, 4.573, 21.798], [4.009, 1.717, 23.808], [4.011, 9.776, 23.757], [4.263, 2.164, 18.357], [7.508, 1.719, 23.805], [9.257, 9.818, 21.797], [0.528, 3.208, 16.44], [5.738, 9.953, 19.657], [9.26, 4.567, 21.796], [0.509, 1.716, 23.811], [2.542, 3.4, 18.073], [2.424, 9.779, 19.686], [4.178, 8.72, 12.905], [9.259, 5.82, 23.379], [8.232, 3.455, 15.077], [0.51, 8.404, 22.279], [2.262, 4.566, 21.801], [9.483, 1.257, 14.298], [4.007, 1.076, 16.657], [1.133, 8.811, 15.757], [3.797, 0.282, 11.123], [9.068, 8.649, 18.058], [5.673, 10.262, 16.151], [7.448, 0.574, 20.0], [0.428, 5.798, 15.807], [8.8, 6.093, 17.44], [3.482, 3.48, 14.51], [7.374, 7.354, 18.274], [0.53, 8.998, 20.086], [0.441, 5.949, 19.409], [2.449, 7.998, 14.121], [0.44, 7.395, 17.471], [8.501, 1.53, 16.805], [2.316, 4.642, 16.044], [6.768, 1.055, 15.005], [3.48, 6.544, 15.481], [9.459, 4.494, 16.269], [3.892, 9.115, 15.897], [5.228, 3.834, 12.82]]}, "structure_after_r2SCAN": {"cell_angstrom": [10.5, 10.5, 29.0], "elements": "O O O O Si O O Si O Si O Si O O O O O Si Si O O Si Si Si O Si O O O Si O O O Si Si O O O Si O Si O O Si O Si O O Si O O O O O Si O O O O O O Si O Si Si O O O Si O O Si O O Hf O O O O O Hf O Hf Hf O O O Hf Hf O Hf Hf O O Hf Hf O O O O O O O O O Hf O O Hf Hf O O O O O O O Hf O O O Hf Hf Hf O Hf Hf O O O Hf O O O Hf O O O Hf O Hf O Hf O O O O Gd O Zr O O O O Zr O O Gd Gd O Gd O O Zr O Zr", "tags": "1110101011001110101010100111111101010000011100000000000110011100111100011122121222121121222221111111221212212122121121211121112222122112211121221111111111111111111111", "positions_angstrom": [[2.991, 5.653, 11.461], [7.75, 8.252, 9.66], [9.815, 2.528, 11.897], [5.884, 2.443, 5.46], [10.991, 1.864, 12.748], [0.564, 1.267, 5.375], [7.175, 2.693, 12.243], [8.22, 1.629, 8.26], [9.02, 6.056, 9.172], [4.104, 5.435, 10.287], [4.979, 0.571, 7.226], [3.121, 4.092, 7.643], [7.218, 8.758, 12.258], [0.87, 9.445, 9.736], [1.411, 7.501, 12.353], [8.508, 2.124, 5.221], [9.255, 9.994, 10.99], [9.2, 8.319, 5.838], [1.765, 8.414, 8.929], [8.0, 7.351, 5.232], [5.551, 0.52, 9.953], [5.835, 0.018, 8.479], [8.35, 8.611, 11.13], [1.862, 1.843, 8.738], [3.276, 1.653, 5.592], [4.565, 7.944, 8.87], [8.31, 2.155, 9.803], [3.324, 4.93, 8.991], [0.348, 5.336, 11.123], [1.561, 6.416, 11.195], [8.376, 4.573, 11.148], [1.604, 7.001, 9.673], [7.012, 6.582, 7.508], [9.341, 5.8, 10.737], [3.934, 6.487, 6.13], [3.304, 8.911, 9.328], [9.583, 1.3, 7.457], [5.411, 6.386, 5.436], [4.66, 1.943, 6.41], [0.157, 7.94, 5.188], [6.974, 6.236, 5.907], [1.01, 0.509, 11.949], [2.998, 1.733, 9.83], [8.404, 2.94, 11.22], [1.915, 0.639, 7.646], [9.534, 1.0, 5.854], [1.792, 3.168, 7.775], [2.84, 7.321, 5.271], [8.152, 7.243, 8.469], [7.395, 0.229, 8.072], [2.162, 9.77, 5.385], [4.149, 7.168, 7.572], [7.429, 4.682, 5.589], [3.195, 5.057, 6.355], [1.643, 8.293, 5.768], [4.335, 2.058, 12.479], [4.86, 6.864, 10.03], [9.048, 9.944, 5.586], [7.467, 2.858, 7.502], [9.14, 7.219, 11.524], [5.186, 4.378, 10.803], [9.213, 2.123, 15.122], [4.41, 3.12, 7.499], [1.981, 0.748, 6.0], [3.237, 2.534, 13.557], [0.458, 1.476, 9.615], [5.713, 8.914, 8.418], [1.756, 2.867, 12.947], [7.337, 3.072, 5.894], [9.196, 7.953, 7.44], [1.437, 8.235, 7.365], [0.189, 0.15, 10.528], [6.895, 9.297, 17.696], [10.843, 1.614, 18.859], [3.456, 1.041, 23.11], [1.704, 7.439, 23.534], [6.114, 5.868, 13.171], [3.46, 10.288, 21.526], [8.568, 9.043, 19.822], [6.957, 10.295, 21.522], [10.455, 1.042, 23.108], [6.956, 7.768, 21.723], [10.319, 10.311, 19.437], [6.956, 1.045, 23.106], [6.807, 6.696, 17.672], [6.922, 8.523, 15.262], [6.956, 2.518, 21.716], [3.332, 10.754, 16.169], [8.707, 8.882, 22.006], [8.707, 4.999, 23.479], [6.956, 6.294, 23.111], [1.708, 3.627, 22.008], [5.208, 4.998, 23.483], [1.768, 3.861, 19.809], [6.007, 7.843, 13.536], [8.788, 2.502, 18.383], [7.127, 1.305, 17.816], [5.208, 6.361, 19.784], [3.74, 9.137, 17.768], [3.792, 6.532, 17.581], [1.706, 4.997, 23.479], [10.457, 7.763, 21.713], [8.665, 6.436, 19.546], [8.709, 7.442, 23.533], [7.05, 3.816, 18.001], [8.707, 3.631, 22.005], [3.456, 7.76, 21.72], [10.347, 4.04, 17.902], [5.205, 8.88, 22.01], [10.398, 5.358, 19.449], [8.707, 10.249, 23.481], [1.705, 10.247, 23.477], [8.804, 3.901, 19.928], [3.456, 2.51, 21.718], [5.15, 1.132, 19.442], [5.257, 9.184, 19.952], [5.204, 7.44, 23.538], [6.839, 5.339, 19.411], [10.458, 2.513, 21.718], [2.939, 1.384, 14.641], [5.233, 3.86, 19.865], [3.575, 5.387, 19.368], [5.206, 3.631, 22.008], [5.265, 7.891, 16.847], [2.827, 1.147, 17.998], [1.696, 2.855, 18.075], [3.456, 6.291, 23.111], [6.956, 5.046, 21.524], [5.206, 2.19, 23.534], [5.208, 10.248, 23.483], [5.409, 2.609, 18.125], [8.705, 2.192, 23.532], [10.454, 10.291, 21.523], [1.65, 3.726, 16.211], [6.882, 10.437, 19.436], [10.457, 5.04, 21.522], [1.706, 2.188, 23.537], [3.69, 3.853, 17.844], [3.604, 10.23, 19.424], [4.379, 8.791, 12.858], [10.456, 6.293, 23.105], [9.323, 3.781, 15.002], [1.707, 8.876, 22.005], [3.459, 5.039, 21.527], [10.353, 1.456, 14.176], [5.071, 1.535, 16.426], [2.053, 9.286, 15.689], [3.897, 0.315, 11.154], [10.191, 9.121, 17.825], [6.674, 10.651, 15.989], [8.617, 1.034, 19.745], [1.623, 6.319, 15.523], [10.034, 6.509, 17.323], [4.037, 3.878, 14.09], [8.526, 7.824, 18.052], [1.701, 9.416, 19.776], [1.652, 6.353, 19.216], [2.662, 8.022, 13.977], [1.621, 7.891, 17.421], [9.564, 1.812, 16.667], [3.484, 5.097, 15.857], [7.769, 1.386, 14.882], [4.548, 7.05, 15.143], [10.593, 4.965, 16.005], [4.886, 9.673, 15.627], [5.712, 3.979, 12.605]]}, "run_times": ["melt and quench of 2 cells with the learned potential PET-MAD, 64 runs (166 atoms): 2,068 to 4,930 s each on 4 vCPUs (AMD EPYC, Intel Xeon).", "r²SCAN relaxation in VASP, 128 runs (166 atoms): 1,004 to 11,550 s each on 16 vCPUs (AMD EPYC, Intel Xeon).", "HSE06 single point in VASP, 4 runs (166 atoms): 1,607 to 2,056 s each on 16 vCPUs (AMD EPYC, Intel Xeon)."]}